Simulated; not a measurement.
{"formula": "CaAu2Ga2", "space_group": "I4/mmm", "property": "optical response and colour of a metal", "method": {"name": "r²SCAN", "program": "dft", "known_error": "In our tests on 21 metals, its reflectance near 633 nm missed the measured one by 4 percentage points in the median, but by 19 to 28 in copper, TiN and AuAl₂, and in an earlier test by 38 in VN."}, "notes": ["The spectrum is that of independent particles, without local fields or spin–orbit coupling. The free electrons' damping isn't calculated, but taken as 0.1 eV. The transitions between bands are smeared by 0.1 eV, and their lifetimes, which would smooth peaks and dips, are left out.", "A reflectance is a flat surface's at normal incidence, and the colour is that of its mirror reflection in daylight. They and ε are means over polarisations. The film is free-standing and has that mean ε, and the sunlight is AM1.5G. The sphere is far smaller than the wavelength, and a value for a range is a mean over photon energy. The dip is the lowest clear local minimum from 390 to 750 nm, and its place is only rough.", "r²SCAN puts the filled d bands of Au too high, so any transitions from them begin too low, in a true metal by some tenths of an eV.", "The lowest plasmon is taken as the first energy at which ε₁ rises through zero with an ε₂ under 2, or under 5 if that zero is sharp. The strongest peak of energy loss can lie far higher. Over 8 eV ε₁ often grazes zero, so the plasmon can be many eV wide, and another zero could have counted. Its energy hasn't been tested against measurement."], "caution": "The crystal's structure or ground state is in some doubt; see the notes after the results.", "structure": {"cell": {"a": 4.209, "c": 11.562}, "sites": [["Ca", "2a", 0, 0, 0], ["Au", "4e", 0, 0, 0.3818], ["Ga", "4d", 0, 0.5, 0.25]], "relaxed_in": "r²SCAN", "starting_structure": "a calculated one from the Open Quantum Materials Database"}, "values": {"unscreened_plasma_energy_of_free_electrons_eV": 6.47, "least_unscreened_plasma_energy_over_polarisations_eV": 5.56, "polarisation_of_plasmon_and_onset": "across c", "lowest_plasmon_eV": 11.82, "interband_onset_eV": null, "reflectance_percent": {"450 nm": 65, "550 nm": 74, "633 nm": 75, "650 nm": 74}, "permittivity_at_633_nm": {"ε1": -17, "ε2": 17}, "dip_in_reflectance": {"wavelength_nm": 390, "reflectance_percent": 41}, "interband_ε2": {"0.5 eV": 56, "0.75 eV": 30, "1 eV": 23, "1.25 eV": 31, "1.5 eV": 23, "2 eV": 15, "3 eV": 4.8, "5 eV": 5.8}, "plasmonic_quality_−ε1/ε2_at_633_nm": 1.0, "colour_CIELAB": {"L*": 89, "a*": -2, "b*": 8, "C*": 8}, "sunlight_absorbed_by_an_opaque_piece_percent": 27, "daylight_through_a_10_nm_film_percent": 31, "width_of_hyperbolic_range_eV": 0.0, "absorption_of_a_small_sphere_in_water_um2_per_um3": {"400 to 700 nm": 27, "700 to 1350 nm": 3.8}, "mean_interband_ε2_from_800_to_2500_nm": 30}, "ground_state": {"method": "r²SCAN", "program": "dft", "energy_above_hull_meV_per_atom": 28, "magnetic_order": "none"}, "notes_on_the_results": {"notes": ["The free electrons' plasma energy is 6.47 eV (6.9 across c and 5.6 along c). The plasmon is given for light polarised across c, where the crystal conducts best. With the transitions between bands, the lowest plasmon lies at 11.82 eV, where that polarisation's ε₁ rises through zero and ε₂, with the free electrons' part, is 1.2.", "Up to 8 eV, the mean ε₂ of the transitions between bands has a local peak of 7.7 at 3.6 eV. For light polarised across c, the ε₂ of the transitions between bands is already over 1 at 0.3 eV, the lowest energy that is looked at, so no onset is given. A clear window, in which it stays under 1 just above the plasmon, is looked for only where the plasmon lies under 5 eV.", "At 633 nm, depending on the polarisation, it reflects 76% across c and 72% along c, a contrast of 4 points.", "Between 0.5 and 5 eV, a small sphere of it in water absorbs with its most prominent peak at 2.96 eV, where its cross-section for each volume is 64 μm² per μm³ and ε is −4.1 + 4.7i for the polarisation that absorbs most. By 5 eV that cross-section has risen further, to 84. The sphere's plasmon needs ε₁ near −3.5 and a small ε₂.", "From 1.11 eV to 1.24 eV, ε₁ is negative for one polarisation and positive for another. But to count as hyperbolic it has to be larger in size than ε₂ in both, and no such range is 0.05 eV wide. Within that stretch it comes nearest at 1.16 eV, where ε is −30 + 25i across c and 4.9 + 35i along c.", "The remaining notes are on the crystal's structure and ground state.", "The crystal lies 28 meV per atom above another structure of this formula, one built by analogy with a form of SrAu₂Ga₂, in space group P4/nmm."]}, "run_times": {"this_property": ["r²SCAN single point with independent-particle optics (5 atoms, 576 k-points, 74 bands, k·p interpolation between the k-points): 43 s on 4 vCPUs (AMD EPYC)."]}}